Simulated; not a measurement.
{"material": "KTa₀.₇₅Nb₀.₂₅O₃/Ba₀.₅Pb₀.₅SnO₃ on PrScO₃(001)", "family": "junctions of perovskite oxides", "design": {"substrate": "PrScO3", "face": "001", "first": "KTa0.75Nb0.25O3", "second": "Ba0.5Pb0.5SnO3"}, "junction": "KTa₀.₇₅Nb₀.₂₅O₃/Ba₀.₅Pb₀.₅SnO₃ on PrScO₃(001)", "structure": "perovskite", "substrate": "PrScO₃", "face": "(001)", "method": {"program": "dft", "version": "0.2.0 for most permittivities and relaxations of superlattices", "settings": "PAW at 520 eV. Each layer is relaxed in r²SCAN as a strained bulk crystal. Its band edges are those of a dielectric-dependent hybrid, which is PBE0 with its share of exact exchange set once to the inverse of the layer's electronic permittivity in r²SCAN. r²SCAN adds the shifts from a finer k-mesh and from spin–orbit coupling. The potentials at the atoms of an r²SCAN superlattice line up the two layers, whose middles are held while the interfaces relax, and the barriers are the mean of its two interfaces'."}, "check_against_measurements": {"summary": "The barrier for holes was compared with five measured junctions (Schafranek et al., 2011; Treske et al., 2015; Baniecki et al., 2017; Kim et al., 2019; Hoffmann et al., 2026), which are too few for a verdict. Two of the five are photoemission values that their authors think 0.3 and 0.4 eV too small, and two more junctions were left out since laboratories disagree. Its mean error was 0.58 eV in a value, more than the measured values' mean size of 0.34 eV, and 0.43 eV in a change between two junctions, which beats predicting no change (0.73 eV) only through one of the five. Two barriers calculated as 1.1 eV were measured as 0.16 and 0.30 eV, and one calculated as −0.54 eV as 0.15 eV. HSE06, which hadn't been chosen beforehand, did better on the same five, with 0.37 eV in a value and 0.16 eV in a change. The barrier for electrons did worse than predicting no change, with a mean error of 1.2 eV on six junctions, whose values were derived from valence offsets and gaps, or from tunnelling fits that their authors call underestimates (Kim et al., 2017 and 2019; Cho et al., 2021). Alloys and the gaps are unchecked.", "properties": {"barrier for holes": {"bar": "missed, with too few cases, an error in a change of 0.43 eV, against a bar of 0.35 and 0.73 for predicting no change, and an error in a value of 0.58 eV, against a bar of 0.17", "least_change_taken_as_resolved": "0.75 eV"}}, "failed": {"barrier for electrons": "an error in a change of 0.83 eV, against a bar of 0.13 and 0.27 for predicting no change"}}, "warnings": "An alloy is one small ordered cell, the interfaces are undoped, and the atoms don't vibrate. Whether a layer could be grown, or would relax its strain, separate or take another structure, is untested. Each bulk layer keeps a centre of inversion, so a ferroelectric is calculated unpolarised. The superlattice's free planes can polarise. In five junctions with a titanate, barring their moves in the plane changed the r²SCAN line-up by up to 0.05 eV. Relaxed in the DFT code's r²SCAN, eleven alloys' lattice constants lay from 0.1% below to 0.8% above the interpolated ones, so an alloy's strains can be out by that much. Two B cations in equal amounts are in rock-salt order, whose gap may be far from a random alloy's. The layers share an AO plane at one interface and a BO₂ plane at the other, and the barriers are the mean of the two. Those planes leave no charge even where the cations' valences differ, so any electron gas is left out.", "definitions": "The barrier for electrons is the second layer's conduction edge less the first's, and that for holes is the first's valence edge less the second's. Of the four methods, the last is the result, and the only one that the check against measurements speaks of. The substrate only sets the lattice in the plane. Strain is positive under tension, against a lattice that in an alloy is interpolated linearly between calculated ones.", "barriers_from_the_first_layer_into_the_second_eV": {"r²SCAN": {"electrons": -0.089, "holes": 0.008}, "HSE06": {"electrons": -0.195, "holes": -0.135}, "dielectric-dependent hybrid": {"electrons": -0.21, "holes": -0.053}, "that hybrid with spin–orbit coupling": {"electrons": -0.173, "holes": -0.06}}, "calculated_alignment": "between straddling and staggered, as one barrier is under 0.1 eV", "layers": [{"material": "KTa₀.₇₅Nb₀.₂₅O₃", "is_an_ordered_model_of_an_alloy": true, "strains_along_the_cell_vectors_in_the_plane_percent": [1.12, 1.12], "principal_strains_in_the_plane_percent": [1.12, 1.12], "strain_along_the_growth_percent": -0.39, "mean_bonds_A": {"Ta–O": 2.007, "Nb–O": 2.01}, "mean_B_O_B_angles_degrees": {"in the plane": 180.0, "across the plane": 180.0}, "electronic_permittivity_r2scan": 5.15, "share_of_exact_exchange": 0.194, "orbitals_of_the_edges_r2scan": {"valence": {"O 2p": 1.0}, "conduction": {"Ta 5d": 0.435, "Nb 4d": 0.559}}, "gap_eV": {"r²SCAN": 2.22, "HSE06": 3.137, "dielectric-dependent hybrid": 3.402, "that hybrid with spin–orbit coupling": 3.356}, "structure_before_relaxing_A": {"symbols": ["O", "O", "O", "O", "O", "O", "O", "O", "O", "O", "O", "O", "Ta", "Ta", "Ta", "Nb", "K", "K", "K", "K"], "cell": [[5.708, 0.0, 0.0], [0.0, 5.708, 0.0], [0.0, 0.0, 7.930017]], "positions": [[1.2843, 1.5697, -0.198256], [4.1383, 1.2843, 0.198256], [1.5697, 4.4237, -0.198256], [4.4237, 4.1383, 0.198256], [0.285392, 0.0, 1.982504], [2.568608, 2.854, 1.982504], [1.2843, 1.5697, 4.163265], [4.1383, 1.2843, 3.766752], [1.5697, 4.4237, 4.163265], [4.4237, 4.1383, 3.766752], [-0.285392, 0.0, 5.947513], [3.139392, 2.854, 5.947513], [0.0, 0.0, 0.0], [2.854, 2.854, 0.0], [0.0, 0.0, 3.965009], [2.854, 2.854, 3.965009], [2.854, 0.0, 1.982504], [0.0, 2.854, 1.982504], [2.854, 0.0, 5.947513], [0.0, 2.854, 5.947513]]}, "structure_after_relaxing_A": {"symbols": ["O", "O", "O", "O", "O", "O", "O", "O", "O", "O", "O", "O", "Ta", "Ta", "Ta", "Nb", "K", "K", "K", "K"], "cell": [[5.708, 0.0, 0.0], [0.0, 5.708, 0.0], [1e-06, 1.6e-05, 7.951824]], "positions": [[1.427239, 1.427274, 7.951802], [4.280757, 1.427253, 1.9e-05], [1.427244, 4.280763, 7.951806], [4.280763, 4.280742, 2.2e-05], [6e-06, -1e-06, 1.987074], [2.853982, 2.853997, 1.987595], [1.424915, 1.424912, 3.975931], [4.283085, 1.42491, 3.975891], [1.424917, 4.283106, 3.975933], [4.283086, 4.283104, 3.975894], [5.707996, 1.6e-05, 5.96475], [2.854019, 2.854018, 5.96423], [0.0, -0.0, -0.0], [2.854, 2.854, -0.0], [1e-06, 8e-06, 3.975912], [2.854001, 2.854008, 3.975912], [2.85399, -1.4e-05, 1.991461], [2e-06, 2.853987, 1.991486], [2.854012, 3e-05, 5.960363], [-1e-06, 2.854028, 5.960339]]}}, {"material": "Ba₀.₅Pb₀.₅SnO₃", "is_an_ordered_model_of_an_alloy": true, "strains_along_the_cell_vectors_in_the_plane_percent": [-1.6, -1.6], "principal_strains_in_the_plane_percent": [-1.6, -1.6], "strain_along_the_growth_percent": 1.88, "mean_bonds_A": {"Sn–O": 2.057}, "mean_B_O_B_angles_degrees": {"in the plane": 164.0, "across the plane": 173.1}, "electronic_permittivity_r2scan": 4.89, "share_of_exact_exchange": 0.205, "orbitals_of_the_edges_r2scan": {"valence": {"O 2s": 0.005, "O 2p": 0.731, "Sn 5p": 0.013, "Pb 6s": 0.246}, "conduction": {"O 2s": 0.177, "O 2p": 0.171, "Sn 5s": 0.61, "Ba 6s": 0.013, "Pb 6s": 0.025}}, "gap_eV": {"r²SCAN": 2.139, "HSE06": 2.807, "dielectric-dependent hybrid": 3.139, "that hybrid with spin–orbit coupling": 3.124}, "structure_before_relaxing_A": {"symbols": ["O", "O", "O", "O", "O", "O", "O", "O", "O", "O", "O", "O", "Sn", "Sn", "Sn", "Sn", "Ba", "Pb", "Ba", "Pb"], "cell": [[5.708, 0.0, 0.0], [0.0, 5.708, 0.0], [0.0, 0.0, 8.282931]], "positions": [[1.2843, 1.5697, -0.207095], [4.1383, 1.2843, 0.207095], [1.5697, 4.4237, -0.207095], [4.4237, 4.1383, 0.207095], [0.28537, 0.0, 2.070733], [2.56863, 2.854, 2.070733], [1.5697, 1.2843, 4.34856], [4.4237, 1.5697, 3.934371], [1.2843, 4.1383, 4.34856], [4.1383, 4.4237, 3.934371], [-0.28537, 0.0, 6.212198], [3.13937, 2.854, 6.212198], [0.0, 0.0, 0.0], [2.854, 2.854, 0.0], [0.0, 0.0, 4.141466], [2.854, 2.854, 4.141466], [2.854, 0.0, 2.070733], [0.0, 2.854, 2.070733], [2.854, 0.0, 6.212198], [0.0, 2.854, 6.212198]]}, "structure_after_relaxing_A": {"symbols": ["O", "O", "O", "O", "O", "O", "O", "O", "O", "O", "O", "O", "Sn", "Sn", "Sn", "Sn", "Ba", "Pb", "Ba", "Pb"], "cell": [[5.708, 0.0, 0.0], [0.0, 5.708, 0.0], [0.0, -0.02845, 8.357076]], "positions": [[1.22195, 1.605181, 8.301421], [4.089449, 1.237545, 0.04166], [1.618551, 4.442006, 8.315416], [4.48605, 4.074369, 0.055656], [0.068821, -0.007112, 2.089269], [2.671078, 2.846888, 2.089269], [1.618551, 1.22332, 4.220198], [4.48605, 1.619406, 4.122883], [1.22195, 4.060145, 4.234194], [4.089449, 4.45623, 4.136878], [5.639179, -0.021337, 6.267807], [3.036922, 2.832663, 6.267807], [0.0, 0.0, -0.0], [2.854, 2.854, -0.0], [0.0, -0.014225, 4.178538], [2.854, 2.839775, 4.178538], [2.868366, -0.007112, 2.089269], [0.112335, 2.846888, 2.089269], [2.839634, -0.021337, 6.267807], [-0.112335, 2.832663, 6.267807]]}}], "superlattice": {"thicknesses_A": {"Ba₀.₅Pb₀.₅SnO₃": 23.0, "KTa₀.₇₅Nb₀.₂₅O₃": 25.8}, "atoms_held": [1, 3, 6, 8, 11, 14, 17, 20, 23, 26, 29, 31, 34, 36, 39, 42, 45, 48, 51, 53, 56, 59, 63, 66, 70, 73, 76, 79, 82, 85, 89, 92, 95, 98, 102, 105, 108, 111, 115, 118], "structure_before_relaxing_A": {"symbols": ["O", "O", "O", "O", "O", "O", "O", "O", "O", "O", "O", "O", "O", "O", "O", "O", "O", "O", "O", "O", "O", "O", "O", "O", "O", "O", "O", "O", "O", "O", "O", "O", "O", "Sn", "Sn", "Sn", "Sn", "Sn", "Sn", "Sn", "Sn", "Sn", "Sn", "Sn", "Ba", "Ba", "Ba", "Pb", "Pb", "Pb", "Ba", "Ba", "Pb", "Pb", "Pb", "O", "O", "O", "O", "O", "O", "O", "O", "O", "O", "O", "O", "O", "O", "O", "O", "O", "O", "O", "O", "O", "O", "O", "O", "O", "O", "O", "O", "O", "O", "O", "O", "O", "O", "O", "O", "O", "O", "O", "Ta", "Ta", "Ta", "Ta", "Ta", "Ta", "Ta", "Ta", "Ta", "Ta", "Nb", "Nb", "Nb", "K", "K", "K", "K", "K", "K", "K", "K", "K", "K", "K", "K", "K"], "cell": [[5.708, 0.0, 0.0], [0.0, 5.708, 0.0], [3e-06, -0.078186, 48.825387]], "positions": [[1.221953, 1.555445, 48.769732], [1.22195, 1.605181, 8.301421], [1.22195, 1.576731, 16.658497], [4.089449, 1.209095, 8.398736], [4.089449, 1.180645, 16.755812], [1.618554, 4.39227, 48.783727], [1.618551, 4.442006, 8.315416], [1.618551, 4.413556, 16.672492], [4.48605, 4.045919, 8.412732], [4.48605, 4.017469, 16.769808], [0.068821, 5.700888, 2.089269], [0.068821, 5.672438, 10.446345], [0.068821, 5.643988, 18.803421], [2.671078, 2.846888, 2.089269], [2.671078, 2.818438, 10.446345], [2.671078, 2.789988, 18.803421], [1.618551, 1.22332, 4.220198], [1.618551, 1.19487, 12.577274], [1.618551, 1.16642, 20.93435], [4.48605, 1.619406, 4.122883], [4.48605, 1.590956, 12.479959], [4.48605, 1.562506, 20.837035], [1.22195, 4.060145, 4.234194], [1.22195, 4.031695, 12.59127], [1.22195, 4.003245, 20.948346], [4.089449, 4.45623, 4.136878], [4.089449, 4.42778, 12.493954], [4.089449, 4.39933, 20.85103], [5.639179, 5.686663, 6.267807], [5.639179, 5.658213, 14.624883], [3.036922, 2.832663, 6.267807], [3.036922, 2.804213, 14.624883], [3.036922, 2.775763, 22.981959], [0.0, -0.0, -0.0], [0.0, 5.67955, 8.357076], [5.708, 5.6511, 16.714152], [2.854, 2.82555, 8.357076], [2.854, 2.7971, 16.714152], [0.0, 5.693775, 4.178538], [5.708, 5.665325, 12.535614], [5.708, 5.636875, 20.89269], [2.854, 2.839775, 4.178538], [2.854, 2.811325, 12.535614], [2.854, 2.782875, 20.89269], [2.868366, 5.700888, 2.089269], [2.868366, 5.672438, 10.446345], [2.868366, 5.643988, 18.803421], [0.112335, 2.846888, 2.089269], [0.112335, 2.818438, 10.446345], [0.112335, 2.789988, 18.803421], [2.839634, 5.686663, 6.267807], [2.839634, 5.658213, 14.624883], [5.595665, 2.832663, 6.267807], [5.595665, 2.804213, 14.624883], [5.595665, 2.775763, 22.981959], [1.427238, 1.349025, 24.969893], [1.427239, 1.349041, 32.921717], [1.42724, 1.349057, 40.873541], [4.280757, 1.34902, 24.969934], [4.280758, 1.349036, 32.921758], [4.280759, 1.349052, 40.873582], [4.280757, 1.427253, 1.9e-05], [1.427243, 4.202514, 24.969897], [1.427244, 4.20253, 32.921721], [1.427245, 4.202546, 40.873545], [4.280763, 4.202509, 24.969937], [4.280764, 4.202525, 32.921761], [4.280765, 4.202541, 40.873585], [4.280763, 4.280742, 2.2e-05], [6e-06, 5.629766, 26.956989], [7e-06, 5.629782, 34.908813], [8e-06, 5.629798, 42.860637], [2.853982, 2.775764, 26.95751], [2.853983, 2.77578, 34.909334], [2.853984, 2.775796, 42.861158], [1.424915, 1.346679, 28.945846], [1.424916, 1.346695, 36.89767], [1.424917, 1.346711, 44.849494], [4.283085, 1.346677, 28.945806], [4.283086, 1.346693, 36.89763], [4.283087, 1.346709, 44.849454], [1.424917, 4.204873, 28.945848], [1.424918, 4.204889, 36.897672], [1.424919, 4.204905, 44.849496], [4.283086, 4.204871, 28.945809], [4.283087, 4.204887, 36.897633], [4.283088, 4.204903, 44.849457], [5.707995, 5.629767, 22.982841], [5.707996, 5.629783, 30.934665], [5.707997, 5.629799, 38.886489], [5.707998, 5.629815, 46.838313], [2.854019, 2.775785, 30.934145], [2.85402, 2.775801, 38.885969], [2.854021, 2.775817, 46.837793], [5.708, 5.629767, 24.969915], [5.708001, 5.629783, 32.921739], [5.708002, 5.629799, 40.873563], [2.854, 2.775767, 24.969915], [2.854001, 2.775783, 32.921739], [2.854002, 2.775799, 40.873563], [2.854, 2.854, -0.0], [5.708001, 5.629775, 28.945827], [2e-06, 5.629791, 36.897651], [3e-06, 5.629807, 44.849475], [2.854001, 2.775775, 28.945827], [2.854002, 2.775791, 36.897651], [2.854003, 2.775807, 44.849475], [2.85399, 5.629753, 26.961376], [2.853991, 5.629769, 34.9132], [2.853992, 5.629785, 42.865024], [2e-06, 2.775754, 26.961401], [3e-06, 2.77577, 34.913225], [4e-06, 2.775786, 42.865049], [2.854011, 5.629781, 22.978454], [2.854012, 5.629797, 30.930278], [2.854013, 5.629813, 38.882102], [2.854014, 5.629829, 46.833926], [5.707999, 2.775795, 30.930254], [5.708, 2.775811, 38.882078], [5.708001, 2.775827, 46.833902]]}, "structure_after_relaxing_A": {"symbols": ["O", "O", "O", "O", "O", "O", "O", "O", "O", "O", "O", "O", "O", "O", "O", "O", "O", "O", "O", "O", "O", "O", "O", "O", "O", "O", "O", "O", "O", "O", "O", "O", "O", "Sn", "Sn", "Sn", "Sn", "Sn", "Sn", "Sn", "Sn", "Sn", "Sn", "Sn", "Ba", "Ba", "Ba", "Pb", "Pb", "Pb", "Ba", "Ba", "Pb", "Pb", "Pb", "O", "O", "O", "O", "O", "O", "O", "O", "O", "O", "O", "O", "O", "O", "O", "O", "O", "O", "O", "O", "O", "O", "O", "O", "O", "O", "O", "O", "O", "O", "O", "O", "O", "O", "O", "O", "O", "O", "O", "Ta", "Ta", "Ta", "Ta", "Ta", "Ta", "Ta", "Ta", "Ta", "Ta", "Nb", "Nb", "Nb", "K", "K", "K", "K", "K", "K", "K", "K", "K", "K", "K", "K", "K"], "cell": [[5.708, 0.0, 0.0], [0.0, 5.708, 0.0], [3e-06, -0.078186, 48.825387]], "positions": [[1.459711, 1.377499, 48.89635], [1.22195, 1.605181, 8.301421], [1.230998, 1.567005, 16.675355], [4.089449, 1.209095, 8.398736], [4.080305, 1.165192, 16.77261], [1.47873, 4.180524, 48.92805], [1.618551, 4.442006, 8.315416], [1.621507, 4.413104, 16.684638], [4.48605, 4.045919, 8.412732], [4.49945, 4.005011, 16.739025], [-0.002547, 5.854325, 2.098153], [0.068821, 5.672438, 10.446345], [0.040139, 5.493706, 18.813984], [2.921804, 2.81243, 2.075582], [2.671078, 2.818438, 10.446345], [2.714424, 2.829939, 18.81345], [1.6156, 1.226922, 4.214459], [1.618551, 1.19487, 12.577274], [1.583963, 1.189086, 20.897569], [4.487365, 1.62232, 4.162864], [4.48605, 1.590956, 12.479959], [4.477846, 1.561868, 20.864049], [1.242267, 4.084045, 4.16896], [1.22195, 4.031695, 12.59127], [1.197282, 3.989188, 20.941665], [4.104375, 4.444966, 4.143447], [4.089449, 4.42778, 12.493954], [4.145433, 4.334972, 20.919536], [5.649993, 5.55589, 6.267813], [5.639179, 5.658213, 14.624883], [3.023232, 2.861157, 6.266528], [3.036922, 2.804213, 14.624883], [2.955586, 2.768823, 22.998166], [0.00212, -0.020201, 0.010018], [5.708, 5.67955, 8.357076], [5.708498, 5.65779, 16.716493], [2.854, 2.82555, 8.357076], [2.856013, 2.794634, 16.722971], [5.708157, 5.691976, 4.179116], [5.708, 5.665325, 12.535614], [5.70693, 5.650375, 20.911412], [2.837162, 2.842731, 4.171879], [2.854, 2.811325, 12.535614], [2.831983, 2.778528, 20.908295], [2.839937, 5.681153, 2.072789], [2.868366, 5.672438, 10.446345], [2.867503, 5.650861, 18.840369], [-0.124503, 2.699632, 2.104695], [0.112335, 2.818438, 10.446345], [0.088772, 2.920366, 18.801598], [2.841343, 5.702734, 6.264479], [2.839634, 5.658213, 14.624883], [5.589746, 2.948924, 6.271097], [5.595665, 2.804213, 14.624883], [5.561336, 2.815881, 22.773048], [1.438804, 1.364616, 24.958903], [1.427239, 1.349041, 32.921717], [1.437762, 1.368064, 40.870928], [4.300112, 1.345197, 24.984609], [4.280758, 1.349036, 32.921758], [4.272654, 1.367736, 40.87095], [4.260454, 1.452662, 0.088137], [1.447395, 4.198859, 24.949604], [1.427244, 4.20253, 32.921721], [1.421261, 4.21908, 40.874544], [4.311242, 4.202597, 24.971403], [4.280764, 4.202525, 32.921761], [4.289194, 4.219236, 40.874888], [4.264349, 4.23823, 0.099577], [0.034786, 5.629602, 26.954505], [7e-06, 5.629782, 34.908813], [0.001631, 5.655615, 42.857743], [2.867992, 2.781963, 26.948769], [2.853983, 2.77578, 34.909334], [2.855596, 2.788825, 42.859865], [1.453105, 1.361072, 28.943026], [1.424916, 1.346695, 36.89767], [1.44387, 1.372739, 44.84757], [4.308916, 1.336655, 28.938361], [4.283086, 1.346693, 36.89763], [4.268165, 1.373605, 44.8468], [1.451579, 4.194085, 28.945278], [1.424918, 4.204889, 36.897672], [1.421214, 4.22027, 44.842293], [4.30886, 4.217995, 28.939692], [4.283087, 4.204887, 36.897633], [4.291161, 4.219778, 44.840895], [5.692573, 5.640409, 22.998543], [5.725153, 5.631278, 30.931827], [5.707997, 5.629799, 38.886489], [5.710239, 5.638809, 46.799856], [2.866399, 2.776603, 30.931855], [2.85402, 2.775801, 38.885969], [2.859296, 2.783969, 46.863443], [5.613555, 5.641477, 24.960452], [5.708001, 5.629783, 32.921739], [5.70758, 5.532945, 40.883327], [2.752164, 2.781584, 24.962751], [2.854001, 2.775783, 32.921739], [2.853622, 2.678945, 40.867306], [2.843475, 2.844764, -0.013217], [5.581753, 5.629382, 28.94048], [5.708002, 5.629791, 36.897651], [0.005008, 5.497373, 44.866616], [2.720529, 2.776118, 28.943084], [2.854002, 2.775791, 36.897651], [2.859179, 2.644972, 44.827347], [2.800612, 5.632209, 26.958421], [2.853991, 5.629769, 34.9132], [2.856077, 5.567273, 42.85914], [-0.063091, 2.779814, 26.958962], [3e-06, 2.77577, 34.913225], [0.002251, 2.719716, 42.860154], [2.812678, 5.630043, 22.955719], [2.825529, 5.63066, 30.939271], [2.854013, 5.629813, 38.882102], [2.859331, 5.589294, 46.83644], [5.672685, 2.77607, 30.938394], [5.708, 2.775811, 38.882078], [5.707534, 2.733913, 46.853456]]}}, "run_times": ["r²SCAN relaxation of a strained layer in the DFT code, 4 runs (20 atoms): 27 to 64 s each on 16 vCPUs (AMD EPYC).", "r²SCAN bands and permittivity of a strained layer in the DFT code, 2 runs (20 atoms): 45 to 75 s each on 16 vCPUs (AMD EPYC).", "r²SCAN, HSE06, dielectric-dependent hybrid and spin–orbit levels of a strained layer in the DFT code, 2 runs (20 atoms): 86 to 185 s each on 16 vCPUs (Intel Xeon).", "r²SCAN relaxation of the superlattice (120 atoms): 346 s on 16 vCPUs (Intel Xeon)."]}